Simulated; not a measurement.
{"formula": "Sr3Se2S", "space_group": "P-3m1", "property": "lattice thermal conductivity", "of": {"temperature_K": 300}, "method": {"name": "the phonons' Boltzmann equation with three-phonon, four-phonon and isotope scattering, and wave-like tunnelling between branches, on forces from r²SCAN+rVV10", "program": "The DFT code, phono3py 4.13 and FourPhonon 1.3, with our own scripts for the force constants", "known_error": "In our test of r²SCAN near 300 K on 44 crystals that are bonded in three dimensions, it lay typically 13% above single crystals' measured values and 50% above polycrystals', and one in ten was off by a factor of 2."}, "notes": ["Se and S are ordered here on sites with like surroundings, over which a real sample may mix them at random. The conductivity is the ordered model's. Scattering by disorder is left out, so the disordered alloy's may be several times lower, above all where it mixes unlike masses.", "The conductivity is a mean over directions, for the perfect lattice as it is at 0 K, whether or not that survives to this temperature.", "The force constants were fitted to the forces in 124 randomly displaced supercells, with Born charges found by perturbation theory with r²SCAN.", "The strongest bonds set the cubic forces' share, which says little of a loosely held atom.", "The carriers' medians are weighted by the heat that each mode carries, and that of the free path needn't be the product of the other two. These medians follow whichever modes still carry the heat, so more scattering can raise them.", "Branches are counted from the lowest at each wavevector.", "The phonons' mesh has 2,023 wavevectors, and a listed mode's share of the heat is that of all its equivalent wavevectors together. The modes nearest Γ also stand for the longer waves that the mesh misses, so their shares, and those of the lowest frequencies, depend on the mesh.", "Tunnelling between branches is in the conductivity, and is left out of the shares of the heat and of the medians.", "The grains' walls are taken to scatter every phonon. The values by axis within one grain include tunnelling.", "An element's sites are numbered in the order in which the structure lists them.", "Wavevectors q are in the reciprocal axes of the conventional cell.", "The remaining notes are on the crystal's structure and ground state.", "The gap in r²SCAN+rVV10 is typically 20 to 30% too narrow, by our tests."], "values": {"conductivity_W_per_m_K": 8.6, "conductivity_by_axis_W_per_m_K": {"a": 8.7, "b": 8.7, "c": 8.5}, "isotopically_pure_conductivity_W_per_m_K": 8.8, "conductivity_in_100_nm_grains_W_per_m_K": 5.7, "conductivity_by_axis_within_one_100_nm_grain_W_per_m_K": {"a": 6.0, "b": 6.0, "c": 5.2}, "frequency_below_which_heat_is_carried_in_100_nm_grains_cm-1": {"50%": 79, "90%": 125}, "percent_of_heat_by_the_lowest_three_branches_in_100_nm_grains": 54, "lattice_thermal_diffusivity_mm2_per_s": 6.3, "isochoric_heat_capacity_MJ_per_m3_K": 1.36, "heat_carriers": {"median_free_path_nm": 33, "median_speed_km_per_s": 2.2, "median_lifetime_ps": 15, "percent_of_heat_capacity_that_carries_half_the_heat": 4.9}, "frequency_below_which_heat_is_carried_cm-1": {"50%": 69, "90%": 118}, "percent_of_heat_by_frequency_cm-1": {"0 to 20": 9, "20 to 40": 15, "40 to 60": 17, "60 to 80": 22, "80 to 100": 18, "100 to 120": 10, "120 to 140": 5, "over 140": 4}, "percent_of_heat_by_branch": {"1": 27, "2": 19, "3": 18, "4": 7, "5": 8, "6": 5, "7 to 18": 16}, "modes_that_carry_the_most_heat": [{"branch": 1, "at": "q = (1/17, 0, 1/7)", "equivalent_wavevectors": 6, "frequency_cm-1": 16, "speed_km_per_s": 2.3, "lifetime_ps": 350, "percent_of_heat": 2.5}, {"branch": 2, "at": "q = (1/17, 0, 1/7)", "equivalent_wavevectors": 6, "frequency_cm-1": 16, "speed_km_per_s": 2.3, "lifetime_ps": 320, "percent_of_heat": 2.3}, {"branch": 3, "at": "q = (0, 0, 1/7)", "equivalent_wavevectors": 2, "frequency_cm-1": 19, "speed_km_per_s": 4.3, "lifetime_ps": 210, "percent_of_heat": 1.9}, {"branch": 1, "at": "q = (1/17, 1/17, 0)", "equivalent_wavevectors": 6, "frequency_cm-1": 22, "speed_km_per_s": 2.4, "lifetime_ps": 290, "percent_of_heat": 1.9}, {"branch": 3, "at": "q = (1/17, 0, 0)", "equivalent_wavevectors": 6, "frequency_cm-1": 24, "speed_km_per_s": 4.8, "lifetime_ps": 30, "percent_of_heat": 1.1}, {"branch": 1, "at": "q = (2/17, 1/17, 1/7)", "equivalent_wavevectors": 12, "frequency_cm-1": 34, "speed_km_per_s": 2.2, "lifetime_ps": 110, "percent_of_heat": 1.1}, {"branch": 3, "at": "q = (0, 1/17, 1/7)", "equivalent_wavevectors": 6, "frequency_cm-1": 31, "speed_km_per_s": 4.4, "lifetime_ps": 36, "percent_of_heat": 0.9}, {"branch": 1, "at": "q = (0, 1/17, 2/7)", "equivalent_wavevectors": 6, "frequency_cm-1": 24, "speed_km_per_s": 2.4, "lifetime_ps": 140, "percent_of_heat": 0.8}], "heat_capacity_weighted_anharmonic_linewidth_percent_of_frequency": 0.83, "cubic_forces_at_classical_thermal_displacements_percent_of_harmonic": 18, "four_phonon_percent_of_heat_carrying_phonons_scattering": 11, "tunnelling_percent_of_conductivity": 1}, "structure": {"cell": {"a": 4.359, "c": 10.686}, "sites": [["Sr", "1a", 0, 0, 0], ["Sr", "2d", "1/3", "2/3", 0.3406], ["Se", "2d", "1/3", "2/3", 0.8297], ["S", "1b", 0, 0, 0.5]], "relaxed_in": "r²SCAN+rVV10", "starting_structure": "a calculated one from the Open Quantum Materials Database"}, "ground_state": {"method": "r²SCAN+rVV10", "program": "dft", "energy_above_hull_meV_per_atom": 5, "magnetic_order": "none"}, "notes_on_the_results": {"notes": ["The conductivity would be 17% higher without four-phonon scattering, and 3% lower in the relaxation-time approximation.", "Our own correction for the longest sound waves, which phono3py's mesh samples poorly, gives 5% of the conductivity.", "By the fitted force constants, the lowest optical mode at Γ is 82 cm⁻¹, moving the atoms mostly perpendicular to c, with 64% of its kinetic energy on Sr (64% on Sr2) and 36% on Se; and the lowest mode of the waves that double the cell, at A, is 45 cm⁻¹, moving the atoms mostly perpendicular to c, with 55% of its kinetic energy on Sr (36% on Sr1 and 19% on Sr2) and 45% on Se. A mode can be low because its atoms are heavy, so these shares needn't show which atom is held most loosely.", "A separate calculation of its harmonic spectrum, by frozen waves, found no imaginary mode at its own wavevectors."]}, "run_times": {"this_property": ["Drawing of randomly displaced supercells: 1 s on 4 vCPUs (AMD EPYC).", "r²SCAN+rVV10 single point, 94 runs: from 6 s (24 atoms, 12 k-points) to 26 s (30 atoms, 36 k-points) on 16 vCPUs (AMD EPYC), summing to 15 min.", "r²SCAN+rVV10 single point, 34 runs: from 11 s (18 atoms, 16 k-points) to 20 s (18 atoms, 18 k-points) on 4 vCPUs, summing to 9.2 min.", "r²SCAN DFPT permittivity and Born charges with their ground state (6 atoms, 81 k-points, further k-points of its own for the field's response): 27 s on 4 vCPUs (AMD EPYC).", "phono3py and FourPhonon, phonon Boltzmann transport with three-phonon scattering and randomly sampled four-phonon processes, after a fit of force constants to given forces (6 atoms, 2,023 three-phonon q-points): 2.7 min on 16 vCPUs (AMD EPYC).", "Together these used 5.5 vCPU-hours."]}}